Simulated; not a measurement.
{"material": "amorphous SiO₂/largely crystalline HfO₂ with an oxide layer of 75% Al and 25% Sn", "family": "dipole layers between amorphous silica and largely crystalline hafnia", "design": {"dopant": "Sn", "codopant": "Al", "share": 75}, "added_cations_1e14_per_cm2": {"Al": 5.44, "Sn": 1.81}, "method": "Learned potentials made this structure. NEP89 quenched the two films, and PET-MAD relaxed them, and then, with every mass set to 25 u, melted the middle of the stack at 5000 K, held it at 3200 K for 4.5 ps, cooled it to 1400 K in 9 ps and then to 100 K, and relaxed it. r²SCAN at 500 eV (PAW, Γ point, dipole correction) then relaxed it for up to 12 steps, towards 0.12 eV/Å. Atoms tagged 0 stayed where the potentials put them, and those tagged 2 moved as one body. The undoped stacks' and crystalline oxides' values were calculated beforehand in the DFT code, with the same PAW files. A threshold shift is the vacuum step of a blank, which is the same stack with a layer of HfO₂, less this stack's.", "check_against_measurements": "This method missed its check: for six elements, differences between mean shifts were 0.32 V off, where 0.25 was allowed and predicting no change gives 0.44. That supports a large change's direction, and not its size. The other quantities are unchecked. Measured with Al alone, in other stacks: +40 mV for each 10¹⁴/cm² (Suarez-Segovia et al., IEEE Electron Device Letters), and +0.12 V for 0.56 nm of its oxide (Zheng et al., IEEE Transactions on Electron Devices, 2022). No measured shift was compared for Sn.", "limits": "There is no silicon channel, gate metal or fixed charge, and the layer was put at the interface by hand. The potentials have no explicit long-range electrostatics. PET-MAD's energies favour large dipoles more than r²SCAN's do, so it probably exaggerates differences between layers. The slab's free faces can set its gap. The melt's height is fixed by an assumed volume for each oxide, which the added thickness mostly repeats.", "note": "This is one small glass. Its step scatters from glass to glass by 0.6 to 1.2 V, depending on the layer, so only the mean of many is a prediction. A state's shares are as the DFT code divides it among the atoms, and another division would give other shares.", "zero_of_the_shifts": "The blank only adds HfO₂ to HfO₂, which should shift nothing, yet its vacuum step lies 0.26 ± 0.05 V from that of the stack with no layer, for an unknown cause. So the zero of these shifts is unsure by about that much, and those from the blank were mostly more negative than the measured ones. This layer's mean shift is negative from the blank and positive from the stack with no layer, so the calculation doesn't show which way it moves a threshold.", "threshold_shift_of_all_cells_V": {"mean": -0.05, "standard_error": 0.076, "cells": 117, "mean_from_the_stack_with_no_layer": 0.253}, "r2SCAN": {"vacuum_step_hafnia_less_silica_eV": -0.684, "slab_gap_eV": 3.159, "highest_filled_state_shares": {"O": 0.95, "Si": 0.0, "Hf": 0.04, "Al": 0.0, "Sn": 0.0}, "lowest_empty_state_shares": {"O": 0.55, "Si": 0.01, "Hf": 0.1, "Al": 0.01, "Sn": 0.33}, "threshold_shift_V": -0.606, "largest_force_left_eV_per_angstrom": 0.099, "dopants": {"Al": {"effective_coordination_number": 3.98, "oxygen_bond_angstrom": 1.778, "share_of_its_oxygens_on_Si": 0.42, "share_of_its_oxygens_on_Hf": 0.62}, "Sn": {"effective_coordination_number": 4.61, "oxygen_bond_angstrom": 2.028, "share_of_its_oxygens_on_Si": 0.2, "share_of_its_oxygens_on_Hf": 0.9}}, "Si_O_Si_bridges": 38, "oxygens_on_one_Si": 20, "O_O_bonds": 0}, "structure_from_the_learned_potentials": {"cell_angstrom": [10.5, 10.5, 29.0], "elements": "O Si O Si O O O Si Si Si Si O O O O O O O Si O O O O O O O O Si Si O O O Si Si Si Si O O O O O Si O Si Si O O Si O O O Si Si Si O O Si O O O O O O O O O O Si Si O O Si O O O Hf Hf O O O O Hf Hf O O Hf O O O Hf Hf O Hf O O O O O O Hf Hf Hf O Hf Hf O O O O O O O O O Hf Hf Hf O O O O Hf Hf O O O Hf O O Hf O Hf Hf O Hf O O O O Hf O O O O O O O Al Sn Al Al Al Al O O O O O O O O O Al Sn O", "tags": "000111001000100001110011001000101100001100001110000111111100111110111110122111221122221221111121112222111211111111122221222222111121212122122222111111111111111111111", "positions_angstrom": [[5.39, 8.342, 5.954], [2.246, 3.444, 6.038], [2.34, 6.485, 8.022], [3.606, 8.963, 10.993], [9.064, 4.953, 10.831], [7.569, 1.593, 12.227], [1.194, 2.421, 5.32], [0.856, 8.887, 6.536], [9.257, 8.318, 14.157], [4.861, 2.137, 6.652], [2.404, 6.354, 6.393], [0.125, 1.775, 7.645], [9.182, 0.016, 10.687], [1.341, 10.381, 6.099], [5.27, 7.155, 8.27], [6.27, 3.005, 6.664], [5.158, 4.375, 8.513], [2.545, 2.282, 12.116], [2.41, 0.579, 19.128], [6.756, 2.001, 17.658], [3.773, 2.955, 5.745], [7.704, 4.504, 8.548], [6.736, 0.278, 10.226], [4.139, 4.489, 12.378], [3.962, 6.274, 6.024], [1.108, 8.76, 8.134], [2.573, 8.037, 10.153], [6.443, 4.4, 7.517], [5.823, 9.786, 6.568], [7.312, 9.922, 5.979], [5.544, 2.523, 10.557], [1.628, 7.661, 5.798], [2.914, 3.801, 11.618], [5.195, 4.349, 13.62], [0.986, 2.712, 8.625], [5.941, 8.342, 9.125], [6.418, 5.698, 6.525], [5.719, 9.681, 8.196], [0.341, 8.057, 13.785], [3.35, 0.063, 10.588], [4.353, 1.982, 8.204], [0.433, 1.247, 6.142], [5.031, 0.62, 6.094], [8.786, 10.09, 6.532], [8.953, 1.51, 11.299], [5.086, 8.51, 10.493], [3.325, 8.768, 12.567], [1.553, 7.498, 9.036], [9.752, 8.802, 6.268], [9.444, 0.815, 5.68], [1.853, 4.984, 5.703], [2.123, 0.997, 11.121], [8.814, 3.975, 9.607], [3.588, 9.926, 16.62], [8.629, 2.43, 9.985], [2.396, 0.363, 17.443], [6.142, 1.239, 11.394], [3.271, 3.7, 10.047], [0.121, 3.906, 9.273], [8.699, 10.322, 8.147], [7.532, 8.428, 9.509], [4.92, 4.827, 17.196], [1.443, 4.582, 11.671], [0.371, 6.752, 9.772], [1.409, 1.726, 9.845], [2.088, 3.343, 7.637], [3.047, 2.038, 19.276], [8.054, 9.992, 9.61], [4.609, 3.104, 9.355], [6.699, 4.704, 13.257], [4.736, 5.516, 14.756], [5.295, 6.881, 6.668], [7.665, 5.641, 18.597], [7.739, 0.52, 23.676], [7.411, 9.27, 21.862], [5.158, 9.169, 19.466], [0.76, 1.472, 16.397], [2.352, 2.906, 16.613], [10.18, 0.524, 23.625], [4.882, 9.276, 21.666], [1.215, 0.039, 12.03], [1.702, 9.424, 13.572], [1.048, 4.019, 22.151], [2.488, 4.018, 23.678], [4.929, 7.524, 23.624], [8.885, 5.77, 23.251], [1.442, 7.118, 19.904], [7.739, 4.019, 23.68], [2.162, 2.269, 21.863], [5.585, 5.771, 19.038], [7.107, 2.284, 19.533], [6.162, 4.01, 20.031], [2.155, 3.644, 18.595], [10.158, 6.303, 17.807], [2.489, 0.518, 23.677], [2.033, 4.455, 14.341], [8.836, 0.949, 19.593], [0.756, 4.102, 20.019], [7.411, 2.271, 21.864], [3.633, 5.769, 23.252], [3.634, 9.268, 23.251], [6.298, 4.021, 22.152], [8.984, 8.202, 15.757], [9.44, 5.549, 19.563], [9.516, 9.483, 19.522], [2.161, 9.27, 21.863], [8.791, 3.533, 19.652], [9.121, 0.754, 16.243], [7.561, 5.843, 15.664], [10.301, 2.508, 14.946], [2.164, 5.522, 17.304], [8.986, 7.581, 19.699], [3.972, 7.274, 19.174], [0.421, 2.348, 18.19], [8.21, 7.269, 17.354], [1.048, 0.52, 22.152], [8.885, 2.27, 23.253], [10.18, 4.025, 23.621], [10.134, 2.277, 21.667], [0.302, 9.045, 18.132], [7.74, 7.519, 23.677], [1.049, 7.52, 22.149], [8.884, 9.269, 23.252], [2.489, 7.518, 23.675], [10.133, 9.279, 21.665], [10.132, 5.778, 21.666], [1.478, 7.444, 17.876], [1.26, 0.158, 15.01], [6.175, 0.431, 20.021], [8.758, 1.178, 14.292], [2.161, 5.768, 21.863], [0.445, 3.728, 13.5], [6.298, 7.52, 22.151], [9.938, 2.078, 12.437], [6.298, 0.519, 22.151], [3.303, 9.847, 19.578], [7.411, 5.769, 21.865], [10.18, 7.525, 23.622], [6.218, 7.53, 20.084], [3.634, 2.269, 23.253], [4.884, 2.275, 21.669], [4.929, 4.024, 23.624], [4.93, 0.521, 23.623], [4.882, 5.778, 21.667], [0.958, 0.538, 19.972], [7.82, 9.269, 18.093], [5.057, 9.92, 17.445], [10.076, 2.279, 19.764], [3.231, 4.564, 15.891], [2.986, 6.248, 20.196], [8.006, 5.709, 13.932], [5.117, 1.16, 14.312], [5.891, 5.873, 16.135], [3.987, 0.11, 15.19], [6.106, 7.154, 17.324], [6.784, 0.827, 14.987], [8.258, 7.344, 13.377], [9.541, 4.92, 13.702], [5.202, 0.779, 12.591], [9.05, 9.903, 13.702], [4.888, 2.943, 14.4], [2.82, 8.483, 16.603], [0.258, 5.285, 10.576], [7.193, 0.264, 16.929], [3.531, 4.748, 19.566]]}, "structure_after_r2SCAN": {"cell_angstrom": [10.5, 10.5, 29.0], "elements": "O Si O Si O O O Si Si Si Si O O O O O O O Si O O O O O O O O Si Si O O O Si Si Si Si O O O O O Si O Si Si O O Si O O O Si Si Si O O Si O O O O O O O O O O Si Si O O Si O O O Hf Hf O O O O Hf Hf O O Hf O O O Hf Hf O Hf O O O O O O Hf Hf Hf O Hf Hf O O O O O O O O O Hf Hf Hf O O O O Hf Hf O O O Hf O O Hf O Hf Hf O Hf O O O O Hf O O O O O O O Al Sn Al Al Al Al O O O O O O O O O Al Sn O", "tags": "000111001000100001110011001000101100001100001110000111111100111110111110122111221122221221111121112222111211111111122221222222111121212122122222111111111111111111111", "positions_angstrom": [[5.39, 8.342, 5.954], [2.246, 3.444, 6.038], [2.34, 6.485, 8.022], [3.615, 8.963, 10.977], [9.044, 4.947, 10.815], [7.574, 1.591, 12.181], [1.194, 2.421, 5.32], [0.856, 8.887, 6.536], [9.203, 8.267, 14.031], [4.861, 2.137, 6.652], [2.404, 6.354, 6.393], [0.125, 1.775, 7.645], [9.184, -0.01, 10.669], [1.341, 10.381, 6.099], [5.27, 7.155, 8.27], [6.27, 3.005, 6.664], [5.158, 4.375, 8.513], [2.55, 2.241, 12.084], [2.346, 0.478, 18.994], [6.677, 1.923, 17.528], [3.773, 2.955, 5.745], [7.704, 4.504, 8.548], [6.748, 0.29, 10.179], [4.124, 4.465, 12.298], [3.962, 6.274, 6.024], [1.108, 8.76, 8.134], [2.594, 8.033, 10.128], [6.443, 4.4, 7.517], [5.823, 9.786, 6.568], [7.312, 9.922, 5.979], [5.565, 2.54, 10.53], [1.628, 7.661, 5.798], [2.88, 3.767, 11.589], [5.176, 4.303, 13.532], [0.986, 2.712, 8.625], [5.941, 8.342, 9.125], [6.418, 5.698, 6.525], [5.719, 9.681, 8.196], [0.289, 8.0, 13.672], [3.348, 0.051, 10.541], [4.353, 1.982, 8.204], [0.433, 1.247, 6.142], [5.031, 0.62, 6.094], [8.786, 10.09, 6.532], [8.962, 1.492, 11.252], [5.101, 8.517, 10.493], [3.341, 8.752, 12.544], [1.553, 7.498, 9.036], [9.752, 8.802, 6.268], [9.444, 0.815, 5.68], [1.853, 4.984, 5.703], [2.115, 0.962, 11.096], [8.816, 3.963, 9.595], [3.527, 9.86, 16.487], [8.632, 2.415, 9.946], [2.338, 0.283, 17.312], [6.149, 1.242, 11.346], [3.242, 3.665, 10.016], [0.121, 3.906, 9.273], [8.699, 10.322, 8.147], [7.535, 8.417, 9.496], [4.896, 4.735, 17.056], [1.415, 4.542, 11.639], [0.374, 6.755, 9.784], [1.393, 1.709, 9.833], [2.088, 3.343, 7.637], [2.982, 1.934, 19.154], [8.057, 9.977, 9.598], [4.602, 3.106, 9.348], [6.685, 4.62, 13.157], [4.703, 5.472, 14.647], [5.295, 6.881, 6.668], [7.614, 5.563, 18.456], [7.671, 0.421, 23.537], [7.343, 9.171, 21.724], [5.096, 9.072, 19.335], [0.691, 1.403, 16.301], [2.313, 2.821, 16.498], [10.112, 0.426, 23.486], [4.814, 9.177, 21.527], [1.216, -0.015, 11.988], [1.682, 9.347, 13.53], [0.98, 3.921, 22.012], [2.42, 3.92, 23.539], [4.861, 7.426, 23.486], [8.816, 5.671, 23.112], [1.373, 7.006, 19.772], [7.671, 3.921, 23.541], [2.093, 2.171, 21.725], [5.533, 5.678, 18.92], [7.049, 2.193, 19.402], [6.108, 3.92, 19.893], [2.111, 3.548, 18.473], [10.114, 6.219, 17.667], [2.421, 0.42, 23.538], [2.031, 4.397, 14.243], [8.777, 0.863, 19.46], [0.705, 4.012, 19.884], [7.343, 2.172, 21.725], [3.565, 5.67, 23.114], [3.566, 9.169, 23.112], [6.23, 3.922, 22.014], [8.92, 8.149, 15.627], [9.389, 5.466, 19.422], [9.469, 9.399, 19.395], [2.093, 9.171, 21.724], [8.73, 3.446, 19.509], [9.039, 0.677, 16.157], [7.508, 5.793, 15.531], [10.223, 2.468, 14.889], [2.127, 5.442, 17.178], [8.936, 7.5, 19.545], [3.892, 7.175, 19.047], [0.37, 2.257, 18.09], [8.162, 7.202, 17.228], [0.98, 0.421, 22.013], [8.817, 2.172, 23.114], [10.112, 3.926, 23.483], [10.066, 2.178, 21.528], [0.243, 8.949, 17.994], [7.671, 7.421, 23.538], [0.981, 7.421, 22.01], [8.816, 9.171, 23.113], [2.42, 7.42, 23.537], [10.065, 9.18, 21.527], [10.064, 5.68, 21.527], [1.438, 7.358, 17.749], [1.154, 0.1, 14.903], [6.116, 0.327, 19.877], [8.704, 1.11, 14.224], [2.093, 5.67, 21.724], [0.404, 3.682, 13.467], [6.23, 7.421, 22.013], [9.96, 2.057, 12.367], [6.23, 0.42, 22.012], [3.233, 9.734, 19.416], [7.343, 5.67, 21.726], [10.112, 7.426, 23.483], [6.158, 7.434, 19.945], [3.566, 2.17, 23.114], [4.815, 2.177, 21.53], [4.861, 3.925, 23.485], [4.862, 0.423, 23.485], [4.814, 5.68, 21.529], [0.895, 0.426, 19.834], [7.75, 9.186, 17.973], [4.996, 9.845, 17.304], [10.008, 2.199, 19.644], [3.216, 4.474, 15.792], [2.914, 6.14, 20.067], [7.97, 5.662, 13.809], [5.065, 1.112, 14.222], [5.849, 5.818, 16.018], [3.901, 0.071, 15.064], [6.046, 7.088, 17.204], [6.721, 0.751, 14.892], [8.213, 7.291, 13.235], [9.529, 4.91, 13.626], [5.194, 0.752, 12.508], [8.982, 9.85, 13.587], [4.844, 2.898, 14.313], [2.756, 8.421, 16.428], [0.234, 5.29, 10.587], [7.118, 0.18, 16.825], [3.483, 4.653, 19.434]]}, "run_times": ["melt and quench of 2 cells with the learned potential PET-MAD, 64 runs (165 atoms): 2,051 to 6,573 s each on 4 vCPUs (AMD EPYC, Intel Xeon).", "r²SCAN relaxation, 127 runs (165 atoms): 98 to 1,062 s each on 16 vCPUs (AMD EPYC, Intel Xeon).", "HSE06 single point, 3 runs (165 atoms): 389 to 684 s each on 16 vCPUs (AMD EPYC)."]}